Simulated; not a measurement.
{"series": "dissociative adsorption, as the site changes (reaction: Ge₂H₆(g) → Ge₂H₅* + H*; crystal: Si; face: (001)-2×1; cover of the other sites: none)", "what_changes": "the site", "about": "These values are gathered from the members' own records, and the series may have further members that aren't given here. A pair of members is compared in the methods that have both. The methods disagree on it if two put it in opposite orders, each by more than any stated margin, and it's otherwise too close to tell if one is within that margin. Signs are counted likewise. A percentage is null where the mean size is within the margin. Agreement between methods doesn't show that they're right.", "quantities": [{"quantity": "the barrier from the lowest earlier minimum on the surface to the saddle, in eV", "methods_and_checks": ["Plane-wave PAW DFT on slabs in the DFT code, with no zero-point terms. A learned potential proposed the structures, r²SCAN+rVV10 converged them, and any other method is a single point on those. This sort of step missed our check against measurements. Against 3 measured activation energies of hydrides' and HCl's sticking on Si(001) and Ge(001), with zero-point terms added and the lowest of our mechanisms for each, r²SCAN+rVV10 was off by 0.33 eV on average (98% of their mean size), and too low in each. On the same structures the error was 0.26 eV (77%) in HSE06-D3(BJ), 0.21 eV (62%) in rev-vdW-DF2, 0.19 eV (57%) in RPBE. An apparent activation energy of sticking is only a rough measure of the saddle's energy from the gas. RPBE has no dispersion term, so can put a state that dispersion binds, as it does a large adsorbed molecule, far too high. The methods' agreement is therefore also counted without it."], "members": [{"member": "at neighbouring atoms of two dimers in one row (bare Si and bare Si)", "note": "Its own record lists a doubt.", "r²SCAN+rVV10": 0.19, "HSE06-D3(BJ)": 0.29, "rev-vdW-DF2": 0.2, "RPBE": 0.14}, {"member": "at the two atoms of one dimer (bare Si and bare Si)", "r²SCAN+rVV10": 0.29, "HSE06-D3(BJ)": 0.36, "rev-vdW-DF2": 0.32, "RPBE": 0.25}], "agreement": {"margin": 0.03, "all methods but RPBE": {"on_each_member's_sign": {"agree": 2, "disagree": 0}, "on_each_pair's_order": {"agree": 1, "disagree": 0}}, "all methods": {"on_each_member's_sign": {"agree": 2, "disagree": 0}, "on_each_pair's_order": {"agree": 1, "disagree": 0}}, "HSE06-D3(BJ) against r²SCAN+rVV10": {"on_each_member's_sign": {"agree": 2, "disagree": 0}, "on_each_pair's_order": {"agree": 1, "disagree": 0}, "mean_difference": 0.085, "mean_absolute_difference_as_percent_of_the_mean_size": 35.4, "mean_absolute_difference_in_changes_between_members_as_percent_of_their_mean_size": 30.0}, "rev-vdW-DF2 against r²SCAN+rVV10": {"on_each_member's_sign": {"agree": 2, "disagree": 0}, "on_each_pair's_order": {"agree": 1, "disagree": 0}, "mean_difference": 0.02, "mean_absolute_difference_as_percent_of_the_mean_size": 8.3, "mean_absolute_difference_in_changes_between_members_as_percent_of_their_mean_size": 20.0}, "RPBE against r²SCAN+rVV10": {"on_each_member's_sign": {"agree": 2, "disagree": 0}, "on_each_pair's_order": {"agree": 1, "disagree": 0}, "mean_difference": -0.045, "mean_absolute_difference_as_percent_of_the_mean_size": 18.7, "mean_absolute_difference_in_changes_between_members_as_percent_of_their_mean_size": 10.0}}}, {"quantity": "the largest rise on the whole way from the reactants to the products, any desorption included, in eV", "methods_and_checks": ["Plane-wave PAW DFT on slabs in the DFT code, with no zero-point terms. A learned potential proposed the structures, r²SCAN+rVV10 converged them, and any other method is a single point on those. This sort of step missed our check against measurements. Against 3 measured activation energies of hydrides' and HCl's sticking on Si(001) and Ge(001), with zero-point terms added and the lowest of our mechanisms for each, r²SCAN+rVV10 was off by 0.33 eV on average (98% of their mean size), and too low in each. On the same structures the error was 0.26 eV (77%) in HSE06-D3(BJ), 0.21 eV (62%) in rev-vdW-DF2, 0.19 eV (57%) in RPBE. An apparent activation energy of sticking is only a rough measure of the saddle's energy from the gas. RPBE has no dispersion term, so can put a state that dispersion binds, as it does a large adsorbed molecule, far too high. The methods' agreement is therefore also counted without it."], "members": [{"member": "at neighbouring atoms of two dimers in one row (bare Si and bare Si)", "note": "Its own record lists a doubt.", "r²SCAN+rVV10": 0.19, "HSE06-D3(BJ)": 0.29, "rev-vdW-DF2": 0.2, "RPBE": 0.2}, {"member": "at the two atoms of one dimer (bare Si and bare Si)", "r²SCAN+rVV10": 0.29, "HSE06-D3(BJ)": 0.36, "rev-vdW-DF2": 0.32, "RPBE": 0.31}], "agreement": {"margin": 0.03, "all methods but RPBE": {"on_each_member's_sign": {"agree": 2, "disagree": 0}, "on_each_pair's_order": {"agree": 1, "disagree": 0}}, "all methods": {"on_each_member's_sign": {"agree": 2, "disagree": 0}, "on_each_pair's_order": {"agree": 1, "disagree": 0}}, "HSE06-D3(BJ) against r²SCAN+rVV10": {"on_each_member's_sign": {"agree": 2, "disagree": 0}, "on_each_pair's_order": {"agree": 1, "disagree": 0}, "mean_difference": 0.085, "mean_absolute_difference_as_percent_of_the_mean_size": 35.4, "mean_absolute_difference_in_changes_between_members_as_percent_of_their_mean_size": 30.0}, "rev-vdW-DF2 against r²SCAN+rVV10": {"on_each_member's_sign": {"agree": 2, "disagree": 0}, "on_each_pair's_order": {"agree": 1, "disagree": 0}, "mean_difference": 0.02, "mean_absolute_difference_as_percent_of_the_mean_size": 8.3, "mean_absolute_difference_in_changes_between_members_as_percent_of_their_mean_size": 20.0}, "RPBE against r²SCAN+rVV10": {"on_each_member's_sign": {"agree": 2, "disagree": 0}, "on_each_pair's_order": {"agree": 1, "disagree": 0}, "mean_difference": 0.015, "mean_absolute_difference_as_percent_of_the_mean_size": 6.3, "mean_absolute_difference_in_changes_between_members_as_percent_of_their_mean_size": 10.0}}}, {"quantity": "the saddle's energy from the gas, in eV", "methods_and_checks": ["Plane-wave PAW DFT on slabs in the DFT code, with no zero-point terms. A learned potential proposed the structures, r²SCAN+rVV10 converged them, and any other method is a single point on those. This sort of step missed our check against measurements. Against 3 measured activation energies of hydrides' and HCl's sticking on Si(001) and Ge(001), with zero-point terms added and the lowest of our mechanisms for each, r²SCAN+rVV10 was off by 0.33 eV on average (98% of their mean size), and too low in each. On the same structures the error was 0.26 eV (77%) in HSE06-D3(BJ), 0.21 eV (62%) in rev-vdW-DF2, 0.19 eV (57%) in RPBE. An apparent activation energy of sticking is only a rough measure of the saddle's energy from the gas. RPBE has no dispersion term, so can put a state that dispersion binds, as it does a large adsorbed molecule, far too high. The methods' agreement is therefore also counted without it."], "members": [{"member": "at neighbouring atoms of two dimers in one row (bare Si and bare Si)", "note": "Its own record lists a doubt.", "r²SCAN+rVV10": -0.53, "HSE06-D3(BJ)": -0.63, "rev-vdW-DF2": -0.47, "RPBE": 0.2}, {"member": "at the two atoms of one dimer (bare Si and bare Si)", "r²SCAN+rVV10": -0.42, "HSE06-D3(BJ)": -0.56, "rev-vdW-DF2": -0.36, "RPBE": 0.31}], "agreement": {"margin": 0.03, "all methods but RPBE": {"on_each_member's_sign": {"agree": 2, "disagree": 0}, "on_each_pair's_order": {"agree": 1, "disagree": 0}}, "all methods": {"on_each_member's_sign": {"agree": 0, "disagree": 2}, "on_each_pair's_order": {"agree": 1, "disagree": 0}}, "HSE06-D3(BJ) against r²SCAN+rVV10": {"on_each_member's_sign": {"agree": 2, "disagree": 0}, "on_each_pair's_order": {"agree": 1, "disagree": 0}, "mean_difference": -0.12, "mean_absolute_difference_as_percent_of_the_mean_size": 25.3, "mean_absolute_difference_in_changes_between_members_as_percent_of_their_mean_size": 36.4}, "rev-vdW-DF2 against r²SCAN+rVV10": {"on_each_member's_sign": {"agree": 2, "disagree": 0}, "on_each_pair's_order": {"agree": 1, "disagree": 0}, "mean_difference": 0.06, "mean_absolute_difference_as_percent_of_the_mean_size": 12.6, "mean_absolute_difference_in_changes_between_members_as_percent_of_their_mean_size": 0.0}, "RPBE against r²SCAN+rVV10": {"on_each_member's_sign": {"agree": 0, "disagree": 2}, "on_each_pair's_order": {"agree": 1, "disagree": 0}, "mean_difference": 0.73, "mean_absolute_difference_as_percent_of_the_mean_size": 153.7, "mean_absolute_difference_in_changes_between_members_as_percent_of_their_mean_size": 0.0}}}, {"quantity": "the adsorption energy, in eV", "methods_and_checks": ["Plane-wave PAW DFT on slabs in the DFT code, with no zero-point terms. A learned potential proposed the structures, r²SCAN+rVV10 converged them, and any other method is a single point on those. This sort of step missed our check against measurements. Against 3 measured activation energies of hydrides' and HCl's sticking on Si(001) and Ge(001), with zero-point terms added and the lowest of our mechanisms for each, r²SCAN+rVV10 was off by 0.33 eV on average (98% of their mean size), and too low in each. On the same structures the error was 0.26 eV (77%) in HSE06-D3(BJ), 0.21 eV (62%) in rev-vdW-DF2, 0.19 eV (57%) in RPBE. An apparent activation energy of sticking is only a rough measure of the saddle's energy from the gas. RPBE has no dispersion term, so can put a state that dispersion binds, as it does a large adsorbed molecule, far too high. The methods' agreement is therefore also counted without it."], "members": [{"member": "at neighbouring atoms of two dimers in one row (bare Si and bare Si)", "note": "Its own record lists a doubt.", "r²SCAN+rVV10": -0.71, "HSE06-D3(BJ)": -0.92, "rev-vdW-DF2": -0.67, "RPBE": 0.07}, {"member": "at the two atoms of one dimer (bare Si and bare Si)", "r²SCAN+rVV10": -0.71, "HSE06-D3(BJ)": -0.91, "rev-vdW-DF2": -0.68, "RPBE": 0.05}], "agreement": {"margin": 0.03, "all methods but RPBE": {"on_each_member's_sign": {"agree": 2, "disagree": 0}, "on_each_pair's_order": {"agree": 0, "disagree": 0, "too_close_to_tell": 1}}, "all methods": {"on_each_member's_sign": {"agree": 0, "disagree": 2}, "on_each_pair's_order": {"agree": 0, "disagree": 0, "too_close_to_tell": 1}}, "HSE06-D3(BJ) against r²SCAN+rVV10": {"on_each_member's_sign": {"agree": 2, "disagree": 0}, "on_each_pair's_order": {"agree": 0, "disagree": 0, "too_close_to_tell": 1}, "mean_difference": -0.205, "mean_absolute_difference_as_percent_of_the_mean_size": 28.9, "mean_absolute_difference_in_changes_between_members_as_percent_of_their_mean_size": null}, "rev-vdW-DF2 against r²SCAN+rVV10": {"on_each_member's_sign": {"agree": 2, "disagree": 0}, "on_each_pair's_order": {"agree": 0, "disagree": 0, "too_close_to_tell": 1}, "mean_difference": 0.035, "mean_absolute_difference_as_percent_of_the_mean_size": 4.9, "mean_absolute_difference_in_changes_between_members_as_percent_of_their_mean_size": null}, "RPBE against r²SCAN+rVV10": {"on_each_member's_sign": {"agree": 0, "disagree": 2}, "on_each_pair's_order": {"agree": 0, "disagree": 0, "too_close_to_tell": 1}, "mean_difference": 0.77, "mean_absolute_difference_as_percent_of_the_mean_size": 108.5, "mean_absolute_difference_in_changes_between_members_as_percent_of_their_mean_size": null}}}, {"quantity": "the reaction energy, in eV", "methods_and_checks": ["Plane-wave PAW DFT on slabs in the DFT code, with no zero-point terms. A learned potential proposed the structures, r²SCAN+rVV10 converged them, and any other method is a single point on those. This sort of step missed our check against measurements. Against 3 measured activation energies of hydrides' and HCl's sticking on Si(001) and Ge(001), with zero-point terms added and the lowest of our mechanisms for each, r²SCAN+rVV10 was off by 0.33 eV on average (98% of their mean size), and too low in each. On the same structures the error was 0.26 eV (77%) in HSE06-D3(BJ), 0.21 eV (62%) in rev-vdW-DF2, 0.19 eV (57%) in RPBE. An apparent activation energy of sticking is only a rough measure of the saddle's energy from the gas. RPBE has no dispersion term, so can put a state that dispersion binds, as it does a large adsorbed molecule, far too high. The methods' agreement is therefore also counted without it."], "members": [{"member": "at neighbouring atoms of two dimers in one row (bare Si and bare Si)", "note": "Its own record lists a doubt. In RPBE another of its products lies lower.", "r²SCAN+rVV10": -2.67, "HSE06-D3(BJ)": -2.74, "rev-vdW-DF2": -2.25, "RPBE": -1.54}, {"member": "at the two atoms of one dimer (bare Si and bare Si)", "r²SCAN+rVV10": -2.78, "HSE06-D3(BJ)": -2.92, "rev-vdW-DF2": -2.55, "RPBE": -1.83}], "agreement": {"margin": 0.03, "all methods but RPBE": {"on_each_member's_sign": {"agree": 2, "disagree": 0}, "on_each_pair's_order": {"agree": 1, "disagree": 0}}, "all methods": {"on_each_member's_sign": {"agree": 2, "disagree": 0}, "on_each_pair's_order": {"agree": 1, "disagree": 0}}, "HSE06-D3(BJ) against r²SCAN+rVV10": {"on_each_member's_sign": {"agree": 2, "disagree": 0}, "on_each_pair's_order": {"agree": 1, "disagree": 0}, "mean_difference": -0.105, "mean_absolute_difference_as_percent_of_the_mean_size": 3.9, "mean_absolute_difference_in_changes_between_members_as_percent_of_their_mean_size": 63.6}, "rev-vdW-DF2 against r²SCAN+rVV10": {"on_each_member's_sign": {"agree": 2, "disagree": 0}, "on_each_pair's_order": {"agree": 1, "disagree": 0}, "mean_difference": 0.325, "mean_absolute_difference_as_percent_of_the_mean_size": 11.9, "mean_absolute_difference_in_changes_between_members_as_percent_of_their_mean_size": 172.7}, "RPBE against r²SCAN+rVV10": {"on_each_member's_sign": {"agree": 2, "disagree": 0}, "on_each_pair's_order": {"agree": 1, "disagree": 0}, "mean_difference": 1.04, "mean_absolute_difference_as_percent_of_the_mean_size": 38.2, "mean_absolute_difference_in_changes_between_members_as_percent_of_their_mean_size": 163.6}}}]}